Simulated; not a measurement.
{"formula": "LaY2Pd9", "space_group": "R-3m", "property": "orbital make-up of the electronic states", "method": {"name": "r²SCAN, with Löwdin's projections of the states", "program": "our DFT code", "known_error": "In our tests on 61 crystals, our DFT code and VASP agreed within 0.05 eV on a centre and 1 point on a share nine times in ten, but another choice of orbitals often changes a share by 10 to 60% of itself, and typically moves a centre by 0.1 eV, or by 0.3 for an early metal's d and 0.7 for a metal's p."}, "notes": ["Our DFT code projects the states on free atoms' orbitals, made orthogonal by Löwdin's method, and our own script averages over energy, so counts and shares are approximate.", "A shell's centre is the mean energy of the middle 80% of its filled states, over all its element's atoms, and its marks are the means around their 10% and 90% points. Its count includes its share of the bonds, so a formally empty shell has one too.", "Energies are from the Fermi level, and states are counted down to −12 eV, or −17 for La 5d and Y 4d. A shell may have gaps between its marks, so its centre is a mean and needn't be a level. Weight in a distant band can pull a mark far out, and the centre too.", "Densities of states are of both spins, and are converged to about 5%, except beside narrow peaks and in dips. Those at the Fermi level are averaged over about 0.1 eV, so beside a steep edge they take in its tail.", "The rest of the states lies in shells that aren't named, such as most elements' outer s, or in no orbital, as between the atoms. Most metals' empty p shells aren't projected on, so their neighbours' counts and shares take in part of that weight.", "The d shells of La and Y are wide enough to take in part of the neighbours' states, so their weight in the filled states and at the Fermi level can be too high.", "The f shell of La is empty in the free atom, so its count is mixed in from other states, and its weight in the filled states and at the Fermi level depends much on the projection."], "caution": "The crystal's structure or ground state is in some doubt; see the notes after the results.", "structure": {"cell": {"a": 5.367, "c": 26.701}, "sites": [["La", "3a", 0, 0, 0], ["Y", "6c", 0, 0, 0.1397], ["Pd", "3b", 0, 0, 0.5], ["Pd", "6c", 0, 0, 0.3334], ["Pd", "18h", 0.1648, 0.8352, 0.2474]], "relaxed_in": "r²SCAN", "starting_structure": "a guess, made by putting other elements into a known structure and scaling its cell"}, "values": {"filled_shells": {"La 5d": {"electrons_per_atom": 1.9, "centre_eV": -2.74, "lower_mark_eV": -4.6, "upper_mark_eV": -0.5}, "La 4f": {"electrons_per_atom": 0.2, "centre_eV": -2.21, "lower_mark_eV": -4.0, "upper_mark_eV": -0.6}, "Y 4d": {"electrons_per_atom": 1.8, "centre_eV": -2.81, "lower_mark_eV": -4.6, "upper_mark_eV": -0.7}, "Pd 4d": {"electrons_per_atom": 9.3, "centre_eV": -2.88, "lower_mark_eV": -4.6, "upper_mark_eV": -1.1}}, "states_at_the_fermi_level_per_eV_per_atom": 0.5, "mean_states_per_eV_per_atom_in_ranges_from_the_fermi_level": {"−1.5 to 0 eV": 0.95, "−0.3 to 0 eV": 0.67, "0 to 0.3 eV": 0.49, "0 to 1.5 eV": 0.53}, "shares_at_the_fermi_level_percent": {"Pd 4d": 47, "Y 4d": 16, "La 5d": 9, "La 4f": 1, "the rest": 27}, "states_at_the_fermi_level_per_eV_per_atom_of_its_element": {"La 5d": 0.55, "La 4f": 0.042, "Y 4d": 0.49, "Pd 4d": 0.31}}, "ground_state": {"method": "r²SCAN", "program": "our DFT code", "energy_above_hull_meV_per_atom": 102, "magnetic_order": "none"}, "notes_on_the_results": {"notes": ["Within 1.5 eV of the Fermi level the density of states, per eV and atom and averaged over about 0.1 eV, is highest (1.84) at −1.45 eV. Within 1.5 eV of the Fermi level it is lowest (0.29) at +0.55 eV.", "The remaining notes are on the crystal's structure and ground state.", "Another structure of this formula, one from Alexandria in space group P4/mmm, lies 100 meV per atom below the crystal."]}, "run_times": {"this_property": ["Our DFT code, r²SCAN single point with density of states (12 atoms, 8×8×8 k-mesh, 14×14×14 k-mesh for the density of states): 46 s on 16 vCPUs (Intel Xeon)."]}}